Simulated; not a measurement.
{"formula": "Ba3Al2Si2", "space_group": "Immm", "property": "Raman spectrum", "method": {"name": "harmonic modes at Γ, from force constants by perturbation theory in r²SCAN", "program": "The DFT code, with our own scripts for the modes and their symmetries", "known_error": "In our tests on 8 metals, half of 23 measured Raman lines were met within 2.1%, but three were 13 to 15% off."}, "notes": ["Only a few kinds of bond are examined in naming a mode's motion, so it may also stretch others.", "The lines' areas aren't calculated.", "The k-points can move a metal's low modes far: in our tests a denser mesh raised one by half in one metal, and made a large imaginary one real in another."], "caution": "Some of these results are doubtful; see the notes after them.", "structure": {"cell": {"a": 4.309, "b": 5.149, "c": 19.971}, "sites": [["Ba", "2a", 0, 0, 0], ["Ba", "4j", 0.5, 0, 0.1846], ["Al", "4i", 0, 0, 0.4348], ["Si", "4j", 0.5, 0, 0.3667]], "relaxed_in": "r²SCAN", "starting_structure": "a measured one from the Crystallography Open Database"}, "values": {"lines_allowed_by_symmetry": 9, "strongest_line_cm-1": null, "strongest_line_percent_of_area": null, "strongest_line_efficiency_1e-9_per_cm_per_sr": null, "total_efficiency_1e-9_per_cm_per_sr": null, "lines": [{"frequency_cm-1": 54, "symmetry": "B2g", "kinetic_energy_and_motion": "Ba 95%"}, {"frequency_cm-1": 66, "symmetry": "B3g", "kinetic_energy_and_motion": "Ba 81%"}, {"frequency_cm-1": 83, "symmetry": "Ag", "kinetic_energy_and_motion": "Ba 99%"}, {"frequency_cm-1": 134, "symmetry": "B3g", "kinetic_energy_and_motion": "Si 85%"}, {"frequency_cm-1": 148, "symmetry": "B2g", "kinetic_energy_and_motion": "Si 50%, Al 45%"}, {"frequency_cm-1": 171, "symmetry": "B3g", "kinetic_energy_and_motion": "Al 94%"}, {"frequency_cm-1": 209, "symmetry": "Ag", "kinetic_energy_and_motion": "Si 86%"}, {"frequency_cm-1": 339, "symmetry": "B2g", "kinetic_energy_and_motion": "Al 54%, Si 46%; stretches Al–Si"}, {"frequency_cm-1": 368, "symmetry": "Ag", "kinetic_energy_and_motion": "Al 87%"}], "optical_modes_by_where_symmetry_allows_them": {"Raman": "3Ag + 3B2g + 3B3g", "infrared": "3B1u + 3B2u + 3B3u"}}, "ground_state": {"method": "r²SCAN", "program": "dft", "energy_above_hull_meV_per_atom": 0, "magnetic_order": "none"}, "notes_on_the_results": {"notes": ["In r²SCAN the crystal has no gap, so any laser would be in resonance.", "A separate calculation of its harmonic spectrum, by frozen waves, found no imaginary mode at its own wavevectors.", "The remaining notes are on the crystal's structure and ground state.", "Its volume ends 6% larger than in the measured structure from which it began, which is beyond the usual error."]}, "run_times": {"this_property": ["r²SCAN DFPT Γ-point phonons with their ground state (7 atoms, 480 k-points): 7.2 min on 16 vCPUs (AMD EPYC)."]}}